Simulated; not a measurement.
{"formula": "EuTe", "space_group": "Fm-3m", "property": "the elastic constants, and the bulk, shear and Young's moduli", "method": {"name": "small strains, starting from the crystal as relaxed in LDA", "program": "our DFT code", "run_in": "LDA", "as_run": ["Our DFT code strained the relaxed crystal, in LDA."], "in_general": "The cell is strained slightly along each independent direction, its atoms are relaxed, and the elastic constants are read from the stresses, in the ground state's own method and magnetic order. The moduli are Hill's means for a dense polycrystal at 0 K. They say how a perfect crystal gives at first, and nothing of when it yields or breaks. Our DFT code, VASP or ABINIT gives the forces and stresses, and our own scripts fit the constants to them. Outside our DFT code they also relax the atoms, and they correct VASP's stress for its cutoff.", "caveats": ["The ground state's runs didn't search the filling of the open d or f shell, so a state of lower energy, perhaps with a gap, may have been missed."]}, "notes": ["Our DFT code strained the relaxed crystal, in LDA."], "caution": "Some of these results are doubtful; see the notes after them.", "structure": {"cell": {"a": 6.301}, "sites": [["Eu", "4a", 0, 0, 0], ["Te", "4b", 0.5, 0.5, 0.5]], "relaxed_in": "LDA", "starting_structure": "a measured one from the Crystallography Open Database"}, "values": {"bulk_modulus_in_GPa": 44, "shear_modulus_in_GPa": 29, "Young's_modulus_in_GPa": 72}, "notes_on_the_results": {"notes": ["Elastic constants in GPa (atoms relaxed under strains of about 2%): C₁₁ = 125, C₁₂ = 3.5, C₄₄ = 17.0.", "A polycrystal, by Hill's mean: bulk modulus 43.9 GPa, shear modulus 29.1 GPa, Young's modulus 71.6 GPa, Poisson's ratio 0.23. The crystal is so anisotropic that the mean is only a rough guide, since Reuss's and Voigt's bounds put the shear modulus between 23.8 and 34.4 GPa."]}, "run_times": {"this_calculation": ["Our DFT code, LDA relaxation in a fixed cell for the elastic constants, 2 runs (2 atoms, 18×18×18 k-mesh, spin-polarised, 1 step): 26 to 40 s each on 16 vCPUs (Intel Xeon).", "Our DFT code, LDA relaxation in a fixed cell for the elastic constants (2 atoms, 18×18×18 k-mesh, spin-polarised, 1 step): 11 s on 4 vCPUs (AMD EPYC).", "Together these used 18 vCPU-minutes."]}}